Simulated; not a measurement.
{"formula": "Rb6AsP", "space_group": "P-6m2", "property": "relaxed structure and formation energy", "method": {"name": "r²SCAN+rVV10", "program": "dft"}, "notes": ["A learned potential took the relaxation's first steps, and DFT finished it. No distortion of lower symmetry was looked for, except any that an order of spins or orbitals brings, so the crystal may be unstable against one.", "The hull is built from a list of measured and predicted phases of these elements, in the same method. Most of those were relaxed by a learned potential and then loosely by DFT, which in a few left the potential's cell as it was.", "A label such as Rb1 counts that element's sites, in the structure's order.", "The formation energy is relative to bcc Rb, grey As and black P (measured enthalpies usually start from red P or else from white P, which lies higher).", "Our list of phases has no other structure of this formula, so none was compared."], "caution": "Some of these results are doubtful; see the notes after them.", "structure": {"cell": {"a": 5.966, "c": 10.526}, "sites": [["Rb", "1a", 0, 0, 0], ["Rb", "1b", 0, 0, 0.5], ["Rb", "2h", "1/3", "2/3", 0.3337], ["Rb", "2i", "2/3", "1/3", 0.1706], ["As", "1c", "1/3", "2/3", 0], ["P", "1f", "2/3", "1/3", 0.5]], "relaxed_in": "r²SCAN+rVV10", "before_relaxation": {"source": "a guess, made by putting other elements into another crystal's structure, and relaxing or resizing it with learned potentials", "space_group": "P-6m2", "cell": {"a": 6.026, "c": 10.662}, "sites": [["Rb", "1a", 0, 0, 0], ["Rb", "1b", 0, 0, 0.5], ["Rb", "2h", "1/3", "2/3", 0.3311], ["Rb", "2i", "2/3", "1/3", 0.1717], ["As", "1c", "1/3", "2/3", 0], ["P", "1f", "2/3", "1/3", 0.5]]}}, "values": {"formation_energy_eV_per_atom": -0.358, "energy_above_hull_meV_per_atom": 2, "cohesive_energy_eV_per_atom": 1.81, "band_gap_eV": 0.17, "gap_is_direct": false, "least_direct_gap_eV": 0.35, "density_g_per_cm3": 3.17, "volume_Å3_per_atom": 40.56, "magnetic_order": "none", "dimensions_of_bonding": 3, "is_polar": false, "nearest_neighbours_Å": {"Rb–As": 3.44, "Rb–P": 3.44, "Rb–Rb": 3.5}, "neighbours": {"Rb1": "3 As at 3.44 Å [RbAs₃ trigonal plane]", "Rb2": "3 P at 3.44 Å and 6 Rb at 3.86 Å", "Rb3": "7 Rb (1 at 3.50, 3 at 3.85 and 3 at 3.86 Å), 1 As at 3.51 Å and 3 P at 3.86 Å [RbAsP₃ tetrahedron, angles 101 to 117°]", "Rb4": "1 P at 3.47 Å, 7 Rb (1 at 3.59, 3 at 3.85 and 3 at 3.88 Å) and 3 As at 3.88 Å [RbPAs₃ tetrahedron, angles 100 to 118°]", "As": "11 Rb (3 at 3.44, 2 at 3.51 and 6 at 3.88 Å)", "P": "11 Rb (3 at 3.44, 2 at 3.47 and 6 at 3.86 Å)"}, "lowest_mixture_of_other_formulas": [{"formula": "Rb3P", "space_group": "P6_3/mmc", "share_of_atoms": 0.5, "formation_energy_eV_per_atom": -0.301, "structure_is_by_analogy": true}, {"formula": "Rb3As", "space_group": "P6_3cm", "share_of_atoms": 0.5, "formation_energy_eV_per_atom": -0.42, "structure_is_by_analogy": true}], "energy_above_that_mixture_meV_per_atom": 2}, "notes_on_the_results": {"notes": ["With a gap as narrow as this crystal's, r²SCAN+rVV10 can put the wrong valley lowest, as it does in Ge.", "The relaxed crystal is itself among the listed phases, one built by analogy with a form of Rb₆SbAs.", "No moments survive from a start with parallel spins.", "The band gap is indirect, from M to Γ. The least direct gap lies at Γ.", "In r²SCAN+rVV10, a gap as narrow as this crystal's is often half the real one, or less."], "on_the_method": {"known_error": "On compounds with a large volume per atom in our tests, it missed measured formation enthalpies by 0.06 eV per atom and volumes by 1.7% on average. Its competing phases and elements may have used any of our builds. Put on one zero, their energies agreed within 0.13 meV per atom in nine of ten, but about one magnetic run in fifty ended in another state."}}, "run_times": {"relaxation_and_ground_state": ["The learned potential PET-MAD, first guess at the structure, which DFT may not use (8 atoms): 8 s on 4 vCPUs (AMD EPYC).", "r²SCAN+rVV10 single point, 3 runs (8 atoms): from 9 s (75 k-points, light settings) to 17 s (48 k-points, spin-polarised) on 4 vCPUs (Intel Xeon), summing to 39 s.", "r²SCAN+rVV10 relaxation (8 atoms, 75 k-points, 6 steps): 21 s on 4 vCPUs (Intel Xeon).", "r²SCAN+rVV10 relaxation (8 atoms, 196 k-points, 2 steps): 10 s on 16 vCPUs (Intel Xeon).", "r²SCAN+rVV10 single point with band energies (8 atoms, 81 k-points, bands at 57 k-points): 14 s on 16 vCPUs (Intel Xeon).", "r²SCAN+rVV10 single point with band energies (8 atoms, 81 k-points, bands at 18 k-points): 24 s on 4 vCPUs (Intel Xeon).", "Together these used 13 vCPU-minutes."]}}